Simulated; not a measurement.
{"formula": "Te4O9", "space_group": "R-3", "property": "one free layer's structure and bands, and the energy to peel it off the crystal", "method": {"name": "r²SCAN+rVV10, with HSE06 for the gap that is marked so", "program": "dft", "known_error": "In our tests its exfoliation energies lay within the wide scatter of measurements for three crystals and 35% under the one measurement for a fourth, the gaps of 11 monolayers were on average a fifth narrower than tunnelling spectra give on a substrate (which itself narrows them), and the ionisation energies of three dichalcogenides were within 0.15 eV of the usual values on a substrate, so that with the narrow gaps their affinities came out 0.4 to 0.6 eV too large, while wide-gap BN's ionisation energy was 1.5 eV too small. Those tests were all without HSE06."}, "notes": ["The layer's other figures leave out spin–orbit coupling.", "The shortest contact between the crystal's layers is O–O.", "The layer was relaxed with about 14 Å of vacuum between its images, keeping its symmetry, and wasn't tested for distortions or unstable vibrations. Its cell is converged to about 0.3% by its stress, with any steps made between relaxations in fixed cells.", "The space group and the ground state are the bulk crystal's, as are the sizes of the errors in the later notes, though their warnings about the method hold for the layer too.", "The remaining notes are on the crystal's structure and ground state.", "The gap in r²SCAN+rVV10 is typically 20 to 30% too narrow, by our tests."], "caution": "Some of these results are doubtful; see the notes after them.", "structure": {"free_layer": {"layer_group_in_its_standard_setting": "p-3", "cell": {"a": 9.305, "b": 9.305, "gamma": 120.0}, "columns": ["element", "x", "y", "height_Å"], "atoms": [["Te", 0.0193, 0.287, -1.148], ["Te", 0.2677, 0.9807, -1.148], ["Te", 0.713, 0.7322, -1.148], ["Te", 0.6667, 0.3333, -0.27], ["Te", 0.3333, 0.6667, 0.27], ["Te", 0.287, 0.2677, 1.148], ["Te", 0.7322, 0.0193, 1.148], ["Te", 0.9807, 0.713, 1.148], ["O", 0.491, 0.1791, -1.37], ["O", 0.6881, 0.509, -1.37], ["O", 0.8209, 0.3119, -1.37], ["O", 0.1541, 0.5214, -0.942], ["O", 0.3673, 0.8459, -0.942], ["O", 0.4786, 0.6327, -0.942], ["O", 0.0333, 0.7744, -0.666], ["O", 0.2256, 0.2589, -0.666], ["O", 0.7411, 0.9667, -0.666], ["O", 0.2589, 0.0333, 0.666], ["O", 0.7744, 0.7411, 0.666], ["O", 0.9667, 0.2256, 0.666], ["O", 0.5214, 0.3673, 0.942], ["O", 0.6327, 0.1541, 0.942], ["O", 0.8459, 0.4786, 0.942], ["O", 0.1791, 0.6881, 1.37], ["O", 0.3119, 0.491, 1.37], ["O", 0.509, 0.8209, 1.37]], "relaxed_in": "r²SCAN+rVV10"}, "bulk_crystal": {"cell": {"a": 9.327, "c": 14.463}, "sites": [["Te", "6c", 0, 0, 0.1817], ["Te", "18f", 0.0214, 0.2847, 0.5808], ["O", "18f", 0.0187, 0.1736, 0.2593], ["O", "18f", 0.0303, 0.7713, 0.5461], ["O", "18f", 0.0328, 0.1795, 0.9004]], "relaxed_in": "r²SCAN+rVV10", "starting_structure": "a measured one from the Crystallography Open Database"}}, "values": {"exfoliation_energy_meV_per_Å2": 31.6, "exfoliation_energy_meV_per_atom": 91, "layer_band_gap_eV": 3.39, "layer_gap_is_direct": false, "layer_least_direct_gap_eV": 3.55, "layer_valence_top_at": "K", "layer_conduction_bottom_at": "Γ", "layer_band_gap_hse06_eV": 4.18, "layer_band_gap_with_spin_orbit_eV": 3.38, "layer_ionisation_energy_eV": 7.1, "layer_electron_affinity_eV": 3.71, "layer_magnetic_order": "none", "layer_thickness_between_outermost_nuclei_Å": 2.74, "layer_strain_when_freed_percent": -0.2, "layer_spacing_in_the_crystal_Å": 4.82, "shortest_contact_between_layers_Å": 2.94}, "ground_state": {"method": "r²SCAN+rVV10", "program": "dft", "energy_above_hull_meV_per_atom": 0, "magnetic_order": "none"}, "notes_on_the_results": {"notes": ["Where the edges lie is less sure than the gap, since other valleys may come close.", "In HSE06, by the DFT code, at the same positions and without spin–orbit coupling, the layer's gap is 4.18 eV, indirect by 0.15 eV. The crystal's gap in HSE06 is 3.57 eV.", "In the DFT code's r²SCAN+rVV10, the layer's gap is 3.38 eV with spin–orbit coupling and 3.39 eV without."]}, "run_times": {"this_property": ["r²SCAN+rVV10 single point, 12 runs (26 atoms, 54 k-points): 5 to 26 s each on 16 vCPUs, summing to 2.9 min.", "r²SCAN+rVV10 single point, 3 runs (26 atoms, 9 k-points, cell with vacuum): 32 to 36 s each on 4 vCPUs (AMD EPYC), summing to 1.7 min.", "r²SCAN+rVV10 relaxation in a fixed cell, 3 runs (26 atoms, 9 k-points, cell with vacuum): from 42 s (7 steps) to 76 s (5 steps) on 16 vCPUs (AMD EPYC), summing to 2.7 min.", "r²SCAN+rVV10 single point with band energies, 4 runs (26 atoms, 9 k-points, cell with vacuum): from 15 s (bands at 21 k-points) to 29 s (bands at 15 k-points) on 16 vCPUs (AMD EPYC), summing to 88 s.", "HSE06 single point with band energies (26 atoms, 9 k-points, bands at 2 k-points, cell with vacuum): 2.1 min on 32 vCPUs (AMD EPYC).", "HSE06 single point with band energies (26 atoms, 32 k-points, bands at 1 k-point): 90 s on 16 vCPUs (Intel Xeon).", "r²SCAN+rVV10+SOC single point with band energies (26 atoms, 9 k-points, bands at 10 k-points, cell with vacuum): 5.7 min on 16 vCPUs (AMD EPYC).", "Together these used 5.1 vCPU-hours."]}}